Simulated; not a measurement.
{"formula": "Ba2SmInTe5", "space_group": "Cmc2_1", "property": "an insulator's quasiparticle gap, as photoemission measures it", "method": {"name": "a repeat of G₀W₀, starting from the crystal as relaxed in r²SCAN+rVV10", "program": "Our DFT code for the ground state", "settings": {"start": "r²SCAN"}, "as_run": ["VASP couldn't repeat G₀W₀ from r²SCAN. VASP has no PAW file for GW of Sm."], "the_first_calculation_in_general": "One step of many-body perturbation theory corrects a starting functional's band edges for screened exchange and correlation. Excitons, phonons and spin–orbit coupling, which usually lower absorption edges, are left out. Started from r²SCAN it averaged 0.1 eV above 24 simple solids' measured gaps, and started from HSE06 0.3, scattering by 0.2. From r²SCAN, shallow filled d levels left gaps too narrow, by 1.4 eV in CuCl and 0.5 in ZnO, probably partly because our basis is incomplete. Our DFT code calculates the quasiparticle levels. Our own scripts extrapolate them in plane waves and k-points, interpolate the corrections onto the crystal's denser bands, and for heavy atoms may estimate spin–orbit coupling from its effect in r²SCAN.", "caveats": ["Our PAW files hold the 4f electrons of Sm in the core, as those of a trivalent ion, so its 4f moments and levels are left out unless a method treats that shell by name."]}, "structure": {"cell": {"a": 4.571, "b": 20.313, "c": 14.19}, "sites": [["Ba", "4a", 0, 0.1186, 0], ["Ba", "4a", 0, 0.1292, 0.3657], ["Sm", "4a", 0, 0.2091, 0.6646], ["In", "4a", 0, 0.4437, 0.2482], ["Te", "4a", 0, 0.0474, 0.6315], ["Te", "4a", 0, 0.2923, 0.018], ["Te", "4a", 0, 0.3107, 0.3204], ["Te", "4a", 0, 0.358, 0.6808], ["Te", "4a", 0, 0.4959, 0.9205]], "relaxed_in": "r²SCAN+rVV10", "starting_structure": "a measured one from the Crystallography Open Database"}, "values": {}, "notes_on_the_results": {"notes": ["VASP couldn't repeat G₀W₀ from r²SCAN. VASP has no PAW file for GW of Sm."]}}